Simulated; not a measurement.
{"material": "amorphous SiO₂/largely crystalline HfO₂ with an oxide layer of 75% Pb and 25% Ta", "family": "dipole layers between amorphous silica and largely crystalline hafnia", "design": {"dopant": "Pb", "codopant": "Ta", "share": 25}, "added_cations_1e14_per_cm2": {"Pb": 5.44, "Ta": 1.81}, "method": "Learned potentials made this structure. NEP89 quenched the two films, and PET-MAD relaxed them, and then, with every mass set to 25 u, melted the middle of the stack at 5000 K, held it at 3200 K for 4.5 ps, cooled it to 1400 K in 9 ps and then to 100 K, and relaxed it. r²SCAN at 500 eV (PAW, Γ point, dipole correction) then relaxed it for up to 12 steps, towards 0.12 eV/Å. Atoms tagged 0 stayed where the potentials put them, and those tagged 2 moved as one body. The undoped stacks' and crystalline oxides' values were calculated beforehand in the DFT code, with the same PAW files. A threshold shift is the vacuum step of a blank, which is the same stack with a layer of HfO₂, less this stack's.", "check_against_measurements": "This method missed its check: for six elements, differences between mean shifts were 0.32 V off, where 0.25 was allowed and predicting no change gives 0.44. That supports a large change's direction, and not its size. The other quantities are unchecked. No measured shift was compared for Pb.", "limits": "There is no silicon channel, gate metal or fixed charge, and the layer was put at the interface by hand. The potentials have no explicit long-range electrostatics. PET-MAD's energies favour large dipoles more than r²SCAN's do, so it probably exaggerates differences between layers. The slab's free faces can set its gap. The melt's height is fixed by an assumed volume for each oxide, which the added thickness mostly repeats.", "note": "This is one small glass. Its step scatters from glass to glass by 0.6 to 1.2 V, depending on the layer, so only the mean of many is a prediction. A state's shares are as the DFT code divides it among the atoms, and another division would give other shares.", "zero_of_the_shifts": "The blank only adds HfO₂ to HfO₂, which should shift nothing, yet its vacuum step lies 0.26 ± 0.05 V from that of the stack with no layer, for an unknown cause. So the zero of these shifts is unsure by about that much, and those from the blank were mostly more negative than the measured ones.", "threshold_shift_of_all_cells_V": {"mean": -0.718, "standard_error": 0.073, "cells": 128, "mean_from_the_stack_with_no_layer": -0.453}, "r2SCAN": {"vacuum_step_hafnia_less_silica_eV": 0.079, "slab_gap_eV": 2.904, "highest_filled_state_shares": {"O": 0.96, "Si": 0.0, "Hf": 0.04, "Ta": 0.0, "Pb": 0.0}, "lowest_empty_state_shares": {"O": 0.44, "Si": 0.01, "Hf": 0.08, "Ta": 0.12, "Pb": 0.35}, "threshold_shift_V": -1.908, "largest_force_left_eV_per_angstrom": 0.135, "dopants": {"Pb": {"effective_coordination_number": 3.65, "oxygen_bond_angstrom": 2.35, "share_of_its_oxygens_on_Si": 0.29, "share_of_its_oxygens_on_Hf": 0.71}, "Ta": {"effective_coordination_number": 5.18, "oxygen_bond_angstrom": 1.962, "share_of_its_oxygens_on_Si": 0.0, "share_of_its_oxygens_on_Hf": 0.92}}, "Si_O_Si_bridges": 46, "oxygens_on_one_Si": 4, "O_O_bonds": 0}, "structure_from_the_learned_potentials": {"cell_angstrom": [10.5, 10.5, 30.0], "elements": "O O Si O O Si O O O O Si Si O Si O O Si Si Si O Si O O O Si Si O O O O Si Si O O O O Si O O O O O Si O Si Si O Si O O O O Si O O O O O O O O Si O Si Si Si O O Si O O O O O Hf O O O O O O Hf Hf Hf Hf O Hf Hf O O O O O O O Hf O Hf O O O O O O Hf O Hf Hf O O Hf O Hf O O O O O Hf Hf Hf O O Hf O O O Hf O O O Hf Hf O O Hf O O O O Hf Hf O O O Ta Pb O O O Ta O O Pb O Pb Pb Pb O Pb O O O", "tags": "1001110011011110011100101001010001101000000101000011000101100111111101012112212121111221111122222121122112221122212211111111222211122122121122221111111111111111111", "positions_angstrom": [[10.076, 6.3, 11.101], [4.109, 6.675, 7.56], [1.584, 4.051, 8.083], [9.07, 8.893, 12.078], [6.725, 5.519, 11.502], [0.593, 5.004, 10.99], [2.352, 7.379, 5.807], [8.678, 5.124, 7.7], [3.47, 1.948, 10.339], [8.706, 3.333, 9.776], [1.629, 8.667, 6.527], [7.306, 4.73, 12.83], [0.668, 7.766, 13.096], [1.874, 8.651, 9.749], [7.033, 10.483, 12.287], [1.655, 8.47, 8.154], [7.398, 9.168, 8.616], [3.141, 6.268, 11.496], [8.367, 10.209, 11.423], [3.689, 3.617, 12.539], [3.836, 0.393, 6.385], [2.869, 3.189, 7.615], [3.966, 6.242, 12.924], [0.127, 3.354, 7.919], [4.292, 4.742, 13.563], [7.943, 5.652, 6.336], [7.91, 9.407, 5.516], [0.446, 8.654, 10.47], [6.96, 10.434, 7.696], [2.786, 7.589, 10.624], [5.672, 6.67, 7.98], [6.789, 10.482, 6.075], [5.194, 10.15, 5.835], [2.516, 10.109, 9.918], [4.831, 9.294, 13.037], [5.534, 3.272, 6.741], [10.332, 7.851, 11.749], [0.074, 8.82, 6.04], [6.182, 8.06, 8.676], [6.534, 6.389, 6.649], [7.602, 4.289, 5.464], [2.514, 9.981, 6.133], [3.943, 3.288, 6.386], [5.054, 10.363, 10.44], [9.007, 8.393, 6.242], [5.406, 10.418, 12.063], [3.984, 0.674, 7.99], [2.973, 6.073, 6.554], [8.116, 2.613, 7.367], [3.692, 1.853, 5.631], [10.388, 3.661, 11.668], [1.379, 4.561, 9.647], [9.042, 3.619, 8.215], [3.614, 4.779, 5.732], [7.008, 1.477, 5.431], [4.105, 5.424, 10.543], [8.846, 6.849, 5.689], [1.809, 5.46, 11.952], [7.897, 3.255, 12.34], [8.65, 8.45, 7.84], [5.913, 5.393, 8.948], [3.794, 0.52, 9.602], [9.192, 1.16, 11.383], [9.027, 2.8, 11.27], [4.395, 2.584, 11.513], [5.636, 4.929, 10.438], [8.386, 5.426, 13.749], [5.601, 3.33, 10.704], [7.038, 2.917, 6.201], [7.926, 9.788, 9.962], [1.665, 5.462, 7.305], [4.904, 1.412, 12.506], [0.471, 6.091, 24.563], [0.865, 1.244, 17.469], [8.103, 5.018, 18.504], [8.111, 7.832, 22.554], [5.391, 0.837, 22.749], [0.598, 4.517, 16.703], [8.156, 2.58, 24.508], [3.135, 9.853, 16.986], [0.466, 2.591, 24.568], [9.629, 7.681, 19.88], [2.983, 1.017, 20.442], [2.96, 7.963, 20.373], [7.982, 10.408, 17.853], [0.464, 9.594, 24.569], [6.864, 4.331, 24.136], [4.615, 5.491, 16.585], [1.432, 2.276, 20.421], [4.972, 7.052, 15.483], [5.109, 3.518, 17.331], [8.517, 1.02, 16.271], [8.111, 4.329, 22.55], [8.156, 9.577, 24.514], [5.391, 4.336, 22.746], [1.613, 7.842, 24.14], [0.141, 0.839, 22.752], [0.399, 4.134, 20.552], [2.861, 7.848, 22.553], [9.566, 2.601, 21.026], [10.063, 6.015, 20.929], [8.111, 0.828, 22.556], [5.391, 7.84, 22.748], [6.938, 3.91, 19.619], [1.106, 9.485, 17.617], [0.139, 7.841, 22.753], [4.276, 2.587, 23.035], [6.862, 7.832, 24.139], [4.345, 2.504, 20.801], [1.002, 10.093, 15.48], [1.611, 0.841, 24.143], [8.161, 6.076, 24.509], [9.527, 2.586, 23.037], [3.958, 1.095, 18.641], [5.715, 2.585, 24.563], [2.907, 9.593, 24.513], [9.596, 9.191, 18.126], [1.51, 10.286, 19.603], [5.895, 7.221, 19.401], [10.29, 0.885, 20.309], [5.496, 2.708, 19.144], [9.606, 9.536, 20.847], [3.044, 6.032, 17.471], [9.894, 2.64, 17.153], [2.862, 4.34, 22.55], [2.912, 6.092, 24.504], [2.909, 2.595, 24.511], [9.529, 6.086, 23.036], [10.422, 2.542, 15.1], [9.781, 3.871, 18.857], [4.371, 6.572, 20.651], [9.525, 9.588, 23.04], [6.86, 0.832, 24.14], [7.781, 6.805, 19.817], [5.718, 6.085, 24.56], [4.279, 6.088, 23.031], [1.135, 7.648, 16.63], [0.141, 4.336, 22.752], [1.647, 5.118, 19.377], [6.564, 9.022, 18.659], [1.616, 4.339, 24.138], [4.274, 9.589, 23.038], [5.714, 9.585, 24.566], [2.862, 0.846, 22.556], [6.392, 1.04, 18.503], [1.132, 5.987, 17.763], [9.763, 0.505, 14.402], [9.707, 6.42, 18.198], [5.893, 10.133, 16.356], [9.098, 1.278, 18.769], [4.858, 10.018, 17.908], [4.194, 8.321, 18.729], [3.7, 4.527, 15.019], [2.289, 8.254, 14.634], [3.881, 9.658, 20.906], [2.398, 1.419, 15.9], [0.02, 4.752, 14.319], [6.568, 2.555, 15.753], [5.92, 4.457, 13.709], [6.306, 8.423, 14.545], [8.113, 3.8, 16.839], [1.238, 7.767, 19.239], [6.197, 6.006, 17.892]]}, "structure_after_r2SCAN": {"cell_angstrom": [10.5, 10.5, 30.0], "elements": "O O Si O O Si O O O O Si Si O Si O O Si Si Si O Si O O O Si Si O O O O Si Si O O O O Si O O O O O Si O Si Si O Si O O O O Si O O O O O O O O Si O Si Si Si O O Si O O O O O Hf O O O O O O Hf Hf Hf Hf O Hf Hf O O O O O O O Hf O Hf O O O O O O Hf O Hf Hf O O Hf O Hf O O O O O Hf Hf Hf O O Hf O O O Hf O O O Hf Hf O O Hf O O O O Hf Hf O O O Ta Pb O O O Ta O O Pb O Pb Pb Pb O Pb O O O", "tags": "1001110011011110011100101001010001101000000101000011000101100111111101012112212121111221111122222121122112221122212211111111222211122122121122221111111111111111111", "positions_angstrom": [[10.045, 6.283, 11.084], [4.109, 6.675, 7.56], [1.584, 4.051, 8.083], [9.051, 8.927, 12.081], [6.717, 5.61, 11.467], [0.608, 5.018, 10.994], [2.352, 7.379, 5.807], [8.678, 5.124, 7.7], [3.442, 2.014, 10.355], [8.699, 3.345, 9.772], [1.629, 8.667, 6.527], [7.287, 4.847, 12.81], [0.515, 7.659, 13.171], [1.848, 8.707, 9.754], [6.929, 10.387, 12.25], [1.655, 8.47, 8.154], [7.398, 9.168, 8.616], [3.15, 6.381, 11.485], [8.311, 10.215, 11.436], [3.687, 3.703, 12.583], [3.836, 0.393, 6.385], [2.869, 3.189, 7.615], [3.998, 6.37, 12.892], [0.127, 3.354, 7.919], [4.305, 4.889, 13.538], [7.943, 5.652, 6.336], [7.91, 9.407, 5.516], [0.449, 8.623, 10.52], [6.96, 10.434, 7.696], [2.835, 7.702, 10.601], [5.672, 6.67, 7.98], [6.789, 10.482, 6.075], [5.194, 10.15, 5.835], [2.405, 10.21, 9.876], [4.578, 9.439, 13.019], [5.534, 3.272, 6.741], [10.267, 7.826, 11.78], [0.074, 8.82, 6.04], [6.182, 8.06, 8.676], [6.534, 6.389, 6.649], [7.602, 4.289, 5.464], [2.514, 9.981, 6.133], [3.943, 3.288, 6.386], [4.96, 10.39, 10.43], [9.007, 8.393, 6.242], [5.308, 10.466, 12.047], [3.984, 0.674, 7.99], [2.973, 6.073, 6.554], [8.116, 2.613, 7.367], [3.692, 1.853, 5.631], [10.418, 3.657, 11.644], [1.391, 4.562, 9.644], [9.042, 3.619, 8.215], [3.614, 4.779, 5.732], [7.008, 1.477, 5.431], [4.097, 5.509, 10.534], [8.846, 6.849, 5.689], [1.826, 5.553, 11.909], [7.917, 3.384, 12.344], [8.65, 8.45, 7.84], [5.913, 5.393, 8.948], [3.724, 0.582, 9.602], [9.085, 1.202, 11.428], [9.021, 2.85, 11.282], [4.37, 2.665, 11.53], [5.618, 4.993, 10.445], [8.319, 5.652, 13.689], [5.574, 3.4, 10.718], [7.038, 2.917, 6.201], [7.931, 9.804, 9.949], [1.665, 5.462, 7.305], [4.937, 1.499, 12.482], [-0.52, 6.672, 24.644], [-0.252, 1.801, 17.78], [7.052, 5.583, 18.628], [7.12, 8.414, 22.635], [4.399, 1.418, 22.83], [-0.676, 5.098, 16.704], [7.164, 3.162, 24.59], [2.096, 10.372, 17.127], [-0.526, 3.172, 24.649], [8.608, 8.252, 19.986], [1.979, 1.566, 20.556], [1.908, 8.56, 20.482], [6.934, 10.956, 17.985], [-0.528, 10.175, 24.65], [5.872, 4.913, 24.217], [3.632, 5.999, 16.671], [0.459, 2.849, 20.443], [3.907, 7.629, 15.589], [3.912, 4.155, 17.662], [7.514, 1.536, 16.385], [7.12, 4.911, 22.632], [7.164, 10.158, 24.596], [4.399, 4.918, 22.827], [0.622, 8.424, 24.221], [-0.851, 1.42, 22.833], [-0.562, 4.704, 20.62], [1.87, 8.429, 22.634], [8.627, 3.186, 21.1], [9.085, 6.575, 20.99], [7.12, 1.41, 22.637], [4.399, 8.421, 22.829], [5.902, 4.515, 19.784], [0.05, 10.03, 17.76], [-0.853, 8.423, 22.834], [3.284, 3.169, 23.116], [5.87, 8.414, 24.22], [3.322, 3.064, 20.922], [-0.029, 10.662, 15.707], [0.62, 1.423, 24.224], [7.169, 6.658, 24.59], [8.535, 3.167, 23.118], [2.994, 1.583, 18.796], [4.723, 3.166, 24.644], [1.915, 10.174, 24.594], [8.549, 9.738, 18.252], [0.546, 10.761, 19.772], [4.863, 7.815, 19.585], [9.301, 1.467, 20.346], [4.494, 3.278, 19.314], [8.617, 10.121, 20.927], [1.763, 6.284, 16.906], [8.769, 3.203, 17.25], [1.871, 4.921, 22.631], [1.92, 6.673, 24.585], [1.918, 3.176, 24.593], [8.537, 6.667, 23.118], [9.597, 2.94, 15.305], [8.759, 4.458, 18.948], [3.317, 7.152, 20.77], [8.533, 10.17, 23.122], [5.869, 1.413, 24.221], [6.756, 7.376, 19.918], [4.727, 6.667, 24.641], [3.287, 6.67, 23.112], [0.109, 8.224, 16.742], [-0.851, 4.918, 22.833], [0.674, 5.676, 19.336], [5.47, 9.69, 18.958], [0.625, 4.92, 24.219], [3.283, 10.17, 23.12], [4.722, 10.166, 24.648], [1.87, 1.427, 22.638], [5.36, 1.739, 18.318], [0.012, 6.522, 17.786], [8.759, 0.997, 14.558], [8.629, 7.002, 18.258], [4.896, 10.473, 16.48], [7.95, 1.842, 18.926], [3.809, 10.511, 18.012], [3.137, 8.78, 18.78], [3.744, 4.786, 15.029], [1.576, 8.735, 14.96], [2.927, 10.202, 20.98], [1.247, 2.032, 16.142], [-0.196, 5.056, 14.409], [5.357, 2.928, 16.076], [5.908, 4.558, 13.67], [5.573, 8.742, 14.862], [6.967, 4.284, 17.023], [0.2, 8.292, 19.309], [5.115, 6.63, 18.02]]}, "run_times": ["melt and quench of 2 cells with the learned potential PET-MAD, 64 runs (163 atoms): 2,686 to 6,185 s each on 4 vCPUs (AMD EPYC).", "r²SCAN relaxation, 128 runs (163 atoms): 104 to 767 s each on 16 vCPUs (AMD EPYC, Intel Xeon).", "HSE06 single point, 4 runs (163 atoms): 394 to 766 s each on 16 vCPUs (AMD EPYC, Intel Xeon)."]}